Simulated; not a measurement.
{"formula": "CuC32N8Cl16", "space_group": "C2/m", "property": "orbital make-up of the electronic states", "method": {"name": "r²SCAN+rVV10, with Löwdin's projections of the states", "program": "our DFT code", "known_error": "In our tests on 61 crystals, our DFT code and VASP agreed within 0.05 eV on a centre and 1 point on a share nine times in ten, but another choice of orbitals often changes a share by 10 to 60% of itself, and typically moves a centre by 0.1 eV, or by 0.3 for an early metal's d and 0.7 for a metal's p."}, "notes": ["Our DFT code projects the states on free atoms' orbitals, made orthogonal by Löwdin's method, and our own script averages over energy, so counts and shares are approximate.", "A shell's centre is the mean energy of the middle 80% of its filled states, over all its element's atoms, and its marks are the means around their 10% and 90% points. Its count includes its share of the bonds, so a formally empty shell has one too.", "Energies are from the valence-band top, and states are counted down to −12 eV. A shell may have gaps between its marks, so its centre is a mean and needn't be a level. Weight in a distant band can pull a mark far out, and the centre too.", "The shares of the highest filled and the lowest empty state are means over any states that are degenerate with them. Those within 0.3 eV can differ, since a flatter band nearby can outweigh that state.", "The rest of the states lies in shells that aren't named, such as most elements' outer s, or in no orbital, as between the atoms. Most metals' empty p shells aren't projected on, so their neighbours' counts and shares take in part of that weight.", "The remaining notes are on the crystal's structure and ground state.", "Without a U, the gap in r²SCAN+rVV10 of a compound with moments on an open d shell can be several times too narrow.", "r²SCAN+rVV10 can choose the wrong magnetic order, or give one to a crystal that really has none."], "caution": "Some of these results are doubtful; see the notes after them.", "structure": {"cell": {"a": 17.468, "b": 25.924, "c": 3.688, "beta": 96.24}, "sites": [["Cu", "2a", 0, 0, 0], ["C", "8j", 0.037, 0.1602, 0.9413], ["C", "8j", 0.0376, 0.2527, 0.9485], ["C", "8j", 0.0574, 0.1063, 0.8956], ["C", "8j", 0.0755, 0.2063, 0.891], ["C", "8j", 0.139, 0.043, 0.7128], ["C", "8j", 0.1654, 0.4729, 0.6443], ["C", "8j", 0.2101, 0.0271, 0.5736], ["C", "8j", 0.2282, 0.4452, 0.5391], ["N", "4g", 0, 0.0754, 0], ["N", "4i", 0.0977, 0, 0.788], ["N", "8j", 0.1209, 0.0916, 0.7626], ["Cl", "8j", 0.0828, 0.31, -0.111], ["Cl", "8j", 0.0878, 0.4405, 0.7748], ["Cl", "8j", 0.1671, 0.2079, 0.7718], ["Cl", "8j", 0.2275, 0.3797, 0.5544]], "relaxed_in": "r²SCAN+rVV10", "starting_structure": "a measured one from the Crystallography Open Database"}, "values": {"filled_shells": {"Cu 3d": {"electrons_per_atom": 9.3, "centre_eV": -3.39, "lower_mark_eV": -5.6, "upper_mark_eV": -2.0}, "C 2p": {"electrons_per_atom": 2.4, "centre_eV": -6.18, "lower_mark_eV": -10.4, "upper_mark_eV": -1.7}, "N 2p": {"electrons_per_atom": 3.5, "centre_eV": -4.87, "lower_mark_eV": -9.7, "upper_mark_eV": -1.5}, "Cl 3p": {"electrons_per_atom": 5.0, "centre_eV": -3.91, "lower_mark_eV": -7.4, "upper_mark_eV": -1.8}}, "shares_within_0.3_eV_of_the_valence_band_top_percent": {"C 2p": 80, "Cl 3p": 18, "the rest": 1}, "shares_within_0.3_eV_of_the_conduction_band_bottom_percent": {"C 2p": 50, "N 2p": 28, "Cu 3d": 13, "Cl 3p": 4, "the rest": 5}, "shares_of_the_highest_filled_state_percent": {"C 2p": 80, "Cl 3p": 19, "the rest": 1}, "shares_of_the_lowest_empty_state_percent": {"C 2p": 62, "N 2p": 29, "Cl 3p": 5, "Cu 3d": 1, "the rest": 2}, "other_spins_edge_below_the_valence_band_top_eV": 0.01, "other_spins_edge_above_the_conduction_band_bottom_eV": 0.02, "top_and_bottom_have_opposite_spins": false}, "ground_state": {"method": "r²SCAN+rVV10", "program": "our DFT code", "energy_above_hull_meV_per_atom": 150, "magnetic_order": "ferromagnetic", "kind_of_order_is_decided_in_this_method": false}, "notes_on_the_results": {"notes": ["What a shell has below the lowest energy that is counted, as in the 2s bands of N, O and F, is left out, so its count can be short. That limit may run through a band here, so the marks and centres of C 2p may depend on it.", "The remaining notes are on the crystal's structure and ground state.", "The crystal's relaxation moved far from the starting structure.", "The magnetic order is undecided, since the lowest states are too close to rank with confidence."]}, "run_times": {"this_property": ["Our DFT code, r²SCAN+rVV10 single point with density of states (57 atoms, 72 k-points, 240-point k-mesh for the density of states, spin-polarised): 9.9 min on 16 vCPUs (Intel Xeon)."]}}